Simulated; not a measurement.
{"formula": "AgCu2PS4", "space_group": "Pmn2_1", "property": "band gap", "method": {"name": "HSE06, without phonons or spin–orbit coupling, but for the values that name the coupling", "program": "dft", "known_error": "In our tests on 80 compounds of Cu or Ag, HSE06 missed the measured gap by 0.35 eV on average, and was usually too narrow."}, "notes": ["Coordinates of k are in the reciprocal axes of the conventional cell."], "values": {"band_gap_eV": 2.43, "gap_type": "indirect", "valence_top_at": "zone-boundary point k = (0, 0.5, 0)", "conduction_bottom_at": "Γ", "least_direct_gap_eV": 2.6, "least_direct_gap_at": "Γ", "band_gap_with_spin_orbit_eV": 2.43}, "structure": {"cell": {"a": 7.633, "b": 6.267, "c": 6.176}, "sites": [["Ag", "2a", 0, 0.1486, 0], ["Cu", "4b", 0.2486, 0.3187, 0.5009], ["P", "2a", 0, 0.8129, 0.5085], ["S", "2a", 0, 0.1343, 0.5937], ["S", "2a", 0, 0.779, 0.174], ["S", "4b", 0.2204, 0.6622, 0.6333]], "relaxed_in": "r²SCAN", "starting_structure": "a calculated one from the Materials Project"}, "ground_state": {"method": "r²SCAN", "program": "dft", "energy_above_hull_meV_per_atom": 0, "band_gap_eV": 1.52, "magnetic_order": "none"}, "notes_on_the_results": {"notes": ["Spin–orbit coupling doesn't change the gap in r²SCAN on this structure, and so is taken not to change HSE06's."]}, "run_times": {"this_property": ["HSE06 single point with band energies (16 atoms, 36 k-points, bands at 4 k-points): 2.0 min on 16 vCPUs (Intel Xeon).", "r²SCAN+SOC single point with band energies (16 atoms, 36 k-points, with a search for the band edges): 6.7 min on 16 vCPUs (AMD EPYC).", "Together these used 2.3 vCPU-hours.", "Of these, the runs added for a study of the band edges with spin–orbit coupling used 1.8 vCPU-hours."]}}